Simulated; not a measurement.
{"formula": "Na3CePu3S8", "space_group": "R-3m", "property": "band gap", "method": {"name": "HSE06, without phonons or spin–orbit coupling", "program": "dft", "known_error": "We have no test on such magnets, and in our tests on four magnetic dioxides of actinides HSE06 missed the measured gap by 0.3 eV on average."}, "notes": ["The least direct gap is taken within one spin.", "HSE06 with spin–orbit coupling isn't set up here for magnets.", "Spin–orbit coupling, which is left out, splits a partly filled f shell, and may change this gap markedly.", "Coordinates of k are in the reciprocal axes of the conventional cell.", "The remaining notes are on the crystal's structure and ground state.", "r²SCAN leaves the 4f electron of trivalent Ce at the Fermi level, which can make an insulator a metal. A partly filled 4f shell has several states in r²SCAN, and a calculation can end in one that is up to 0.1 eV per atom above the lowest.", "A partly filled 5f shell has several states in r²SCAN, and a calculation can end in one that is up to 0.1 eV per atom above the lowest, with another gap and another ranking of the magnetic orders.", "r²SCAN puts the filled 5f levels of plutonium too high and the empty ones too low, so the real gap may be much wider than r²SCAN's.", "r²SCAN+rVV10 can choose the wrong magnetic order, or give one to a crystal that really has none."], "caution": "The crystal's structure or ground state is in some doubt; see the notes after the results.", "structure": {"cell": {"a": 8.148, "c": 19.433}, "sites": [["Na", "9d", 0.5, 0, 0.5], ["Ce", "3a", 0, 0, 0], ["Pu", "9e", 0.5, 0, 0], ["S", "6c", 0, 0, 0.2559], ["S", "18h", 0.1696, 0.8304, 0.5911]], "relaxed_in": "r²SCAN+rVV10", "starting_structure": "a calculated one from the Alexandria database"}, "values": {"band_gap_eV": 1.32, "gap_type": "indirect", "valence_top_at": "Γ", "conduction_bottom_at": "zone-boundary point k = (0, 0.5, 1)", "least_direct_gap_eV": 1.38, "least_direct_gap_at": "zone-boundary point k = (0, 0, 1.5)", "band_gap_with_spin_orbit_eV": null}, "ground_state": {"method": "r²SCAN+rVV10", "program": "dft", "energy_above_hull_meV_per_atom": 34, "band_gap_eV": 0.27, "magnetic_order": "ferromagnetic", "kind_of_order_is_decided_in_this_method": false}, "notes_on_the_results": {"notes": ["Both edges belong to the majority spin.", "The remaining notes are on the crystal's structure and ground state.", "The ground state's moments on plutonium are the spins alone, without the orbital moments that spin–orbit coupling brings. The real moments on plutonium, and their order, may be quite different, or they may vanish.", "The magnetic order is undecided, since the lowest states are too close to rank with confidence."]}, "run_times": {"this_property": ["HSE06 single point with band energies, with its SCF unconverged, 2 runs (15 atoms, 3×3×3 k-mesh, bands at 3 k-points, spin-polarised): 62 to 74 s each on 16 vCPUs.", "PBEsol+U single point, 2 runs (15 atoms, 9 k-points, spin-polarised): 21 s to 2.1 min each on 4 vCPUs (Intel Xeon).", "PBEsol+U search for the lowest filling of the orbitals (15 atoms, 9 k-points, spin-polarised, light settings): 2.8 min on 4 vCPUs (Intel Xeon).", "HSE06 single point with band energies (15 atoms, 3×3×3 k-mesh, bands at 3 k-points, spin-polarised): 18 min on 16 vCPUs (AMD EPYC).", "Together these used 5.8 vCPU-hours."]}}